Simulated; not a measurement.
{"formula": "Fe3GaAl", "space_group": "R-3m", "property": "band gap", "method": {"name": "HSE06, without phonons or spin–orbit coupling", "program": "dft", "known_error": "In our tests HSE06 closed several narrow gaps, of up to 0.3 eV, and an optical one of 0.75 eV. A zero can also be false where the real crystal has a lower symmetry."}, "notes": ["The remaining notes are on the crystal's structure and ground state.", "r²SCAN puts the magnetic metals Cr, Fe and Co too low in energy beside many of their compounds, so one that has been made can seem unstable, most of all where that element is among its competing phases.", "r²SCAN can give a metal moments that are too large, or that the real one lacks, and can choose the wrong order."], "values": {"band_gap_eV": 0.0}, "structure": {"cell": {"a": 5.008, "c": 18.861}, "sites": [["Fe", "18h", 0.1658, 0.8342, 0.4439], ["Ga", "6c", 0, 0, 0.3321], ["Al", "6c", 0, 0, 0.1031]], "relaxed_in": "r²SCAN", "starting_structure": "a calculated one from the Alexandria database"}, "ground_state": {"method": "r²SCAN", "program": "dft", "energy_above_hull_meV_per_atom": 110, "band_gap_eV": 0.0, "magnetic_order": "ferromagnetic"}, "notes_on_the_results": {"notes": ["Neither spin has a gap at the Fermi level in HSE06."]}, "run_times": {"this_property": ["HSE06 single point with band energies (10 atoms, 128 k-points, bands at 11 k-points, spin-polarised): 3.3 min on 16 vCPUs (AMD EPYC 9R45).", "HSE06 single point (10 atoms, 128 k-points, spin-polarised): 95 s on 16 vCPUs (Intel Xeon).", "Together these used 78 vCPU-minutes."]}}